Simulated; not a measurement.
{"formula": "Na4BeCl6", "space_group": "Cc", "property": "relaxed structure and formation energy", "method": {"name": "r²SCAN+rVV10", "program": "dft"}, "notes": ["A learned potential took the relaxation's first steps, and DFT finished it. No distortion of lower symmetry was looked for, except any that an order of spins or orbitals brings, so the crystal may be unstable against one.", "The hull is built from a list of measured and predicted phases of these elements, in the same method. Most of those were relaxed by a learned potential and then loosely by DFT, which in a few left the potential's cell as it was.", "A label such as Na1 counts that element's sites, in the structure's order.", "The formation energy is relative to bcc Na, hcp Be and Cl₂ molecules.", "Our list of phases has no other structure of this formula, so none was compared.", "The gap of a halide in r²SCAN+rVV10 is typically 25 to 35% too narrow, by our tests."], "values": {"formation_energy_eV_per_atom": -1.976, "energy_above_hull_meV_per_atom": 60, "cohesive_energy_eV_per_atom": 3.46, "band_gap_eV": 5.77, "gap_is_direct": true, "least_direct_gap_eV": 5.77, "density_g_per_cm3": 1.93, "volume_Å3_per_atom": 24.52, "magnetic_order": "none", "dimensions_of_bonding": 3, "is_polar": true, "nearest_neighbours_Å": {"Be–Cl": 2.01, "Na–Cl": 2.61}, "neighbours": {"Na1": "5 Cl (4 at 2.63 to 2.78 and 1 at 3.38 Å) [1 more Cl at 3.65 Å]", "Na2 and Na4": "5 Cl at 2.61 to 3.00 Å", "Na3": "5 Cl at 2.62 to 3.05 Å", "Be": "4 Cl at 2.01 to 2.07 Å [BeCl₄ tetrahedron, angles 107 to 115°]", "Cl1": "1 Be at 2.07 Å and 4 Na (3 at 2.71 to 3.00 and 1 at 3.38 Å)", "Cl2 and Cl3": "1 Be at 2.03 to 2.05 Å and 3 Na at 2.70 to 3.05 Å", "Cl4 and Cl6": "4 Na at 2.61 to 2.68 Å", "Cl5": "1 Be at 2.01 Å and 2 Na at 2.70 and 2.84 Å"}, "shortest_distances_of_other_pairs_Å": {"Na–Be": 3.38, "Na–Na": 4.0}, "lowest_mixture_of_other_formulas": [{"formula": "Na2BeCl4", "space_group": "Pnma", "share_of_atoms": 0.636, "formation_energy_eV_per_atom": -1.972, "structure_is_from": "the Materials Project"}, {"formula": "NaCl", "space_group": "Fm-3m", "share_of_atoms": 0.364, "formation_energy_eV_per_atom": -2.147, "structure_is_from": "the Materials Project"}], "energy_above_that_mixture_meV_per_atom": 60}, "structure": {"cell": {"a": 12.739, "b": 6.978, "c": 13.106, "beta": 112.2}, "sites": [["Na", "4a", 0, 0.1265, 0], ["Na", "4a", 0.1211, 0.301, 0.3387], ["Na", "4a", 0.2869, 0.338, 0.6899], ["Na", "4a", 0.3435, 0.1315, 0.0036], ["Be", "4a", 0.0525, 0.2427, 0.7437], ["Cl", "4a", 0.0773, 0.4763, 0.6583], ["Cl", "4a", 0.1314, 0.3032, 0.9078], ["Cl", "4a", 0.1327, 0.0166, 0.707], ["Cl", "4a", 0.3097, 0.2377, 0.5065], ["Cl", "4a", 0.3852, 0.2934, 0.2024], ["Cl", "4a", 0.4464, 0.2967, 0.8881]], "relaxed_in": "r²SCAN+rVV10", "before_relaxation": {"source": "a calculated one from the Alexandria database", "space_group": "Cc", "cell": {"a": 13.058, "b": 7.209, "c": 13.329, "beta": 112.08}, "sites": [["Na", "4a", 0, 0.1116, 0], ["Na", "4a", 0.1285, 0.3074, 0.3448], ["Na", "4a", 0.2918, 0.3288, 0.6896], ["Na", "4a", 0.3507, 0.1267, 0.0099], ["Be", "4a", 0.0624, 0.2287, 0.7502], ["Cl", "4a", 0.0867, 0.4593, 0.6698], ["Cl", "4a", 0.1356, 0.2834, 0.9126], ["Cl", "4a", 0.1374, 0.0088, 0.7102], ["Cl", "4a", 0.317, 0.236, 0.5079], ["Cl", "4a", 0.3976, 0.309, 0.2054], ["Cl", "4a", 0.4493, 0.287, 0.8882]]}}, "notes_on_the_results": {"notes": ["Through its 5 Cl, each Na shares edges with 0 to 2 Na and 0 to 1 Be, and corners with 9 to 12 Na (Na–Cl–Na 98 to 143°) and 1 to 3 Be. Through its 4 Cl, Be shares edges with 3 Na, and corners with 6 Na.", "No moments survive from a start with parallel spins.", "The band gap is direct, at Γ."], "on_the_method": {"known_error": "On compounds with a large volume per atom in our tests, it missed measured formation enthalpies by 0.06 eV per atom and volumes by 1.7% on average. Its competing phases and elements may have used any of our builds. Put on one zero, their energies agreed within 0.13 meV per atom in nine of ten, but about one magnetic run in fifty ended in another state."}}, "run_times": {"relaxation_and_ground_state": ["The learned potential PET-MAD, first guess at the structure, which DFT may not use (22 atoms): 9 s on 4 vCPUs (Intel Xeon).", "r²SCAN+rVV10 single point, 2 runs (22 atoms): 18 s (81 k-points) and 19 s (24 k-points, spin-polarised) on 16 vCPUs (Intel Xeon).", "r²SCAN+rVV10 relaxation (22 atoms, 24 k-points, 6 steps): 16 s on 16 vCPUs (Intel Xeon).", "r²SCAN+rVV10 single point with band energies, 2 runs (22 atoms, 24 k-points): 7 s (bands at 5 k-points) and 21 s (bands at 54 k-points) on 16 vCPUs.", "Together these used 22 vCPU-minutes."]}}